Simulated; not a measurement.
{"formula": "NbNiAs2", "space_group": "Pnma", "property": "electric field gradients and quadrupole couplings", "method": {"name": "r²SCAN", "program": "our DFT code", "known_error": "In our tests on 74 crystals, 83 quadrupole couplings of various elements lay typically 10% from the measured ones, and within 25% four times in five, though small ones can be far off."}, "notes": ["The gradients are for atoms at rest. Vzz is the tensor's principal value of largest size. A coupling is the size of eQVzz/h, for the isotope's tabulated quadrupole moment Q (Stone, IAEA, INDC(NDS)-0833, 2021). A site's number counts its element's sites in the structure's order.", "The gradient at Ni is less sure than the known error says. In our repeats of gradients over 0.3 × 10²¹ V/m² that passed our other checks, our DFT code's and VASP's sizes differed by over a quarter at 17 of 48 sites of Ni and 12 of 44 of Ir, against 4% of all others."], "caution": "Some of these results are doubtful; see the notes after them.", "values": {"sites": {"Nb": {"Vzz_1e21_V_per_m2": -3.05, "asymmetry": 0.22, "isotope": "93Nb", "quadrupole_coupling_size_MHz": 23.6, "highest_NQR_line_MHz": 3.92}, "Ni": {"Vzz_1e21_V_per_m2": -2.78, "asymmetry": 0.5, "isotope": "61Ni", "quadrupole_coupling_size_MHz": 10.9, "highest_NQR_line_MHz": 5.66}, "As1": {"Vzz_1e21_V_per_m2": 8.28, "asymmetry": 0.16, "Vzz_axis": "at 48° to its shortest bond (to Ni)", "isotope": "75As", "quadrupole_coupling_size_MHz": 62.3, "highest_NQR_line_MHz": 31.3}, "As2": {"Vzz_1e21_V_per_m2": 11.7, "asymmetry": 0.69, "Vzz_axis": "at 68° to its shortest bond (to Ni)", "isotope": "75As", "quadrupole_coupling_size_MHz": 88.2, "highest_NQR_line_MHz": 47.5}}}, "structure": {"cell": {"a": 5.611, "b": 3.5, "c": 12.578}, "sites": [["Nb", "4c", 0.0074, 0.25, 0.1711], ["Ni", "4c", 0.0191, 0.25, 0.4117], ["As", "4c", 0.1474, 0.25, 0.6907], ["As", "4c", 0.1999, 0.25, 0.9629]], "relaxed_in": "r²SCAN", "starting_structure": "a measured one from the Crystallography Open Database"}, "ground_state": {"method": "r²SCAN", "program": "our DFT code", "energy_above_hull_meV_per_atom": 0, "magnetic_order": "none"}, "notes_on_the_results": {"notes": ["By Löwdin's projections, As1's p orbital along the axis of Vzz holds 1.16 electrons, and the two across it 1.23 each on average; As2's p orbital along the axis of Vzz holds 1.12 electrons, and the two across it 1.26 each on average. These counts move charge from anions to cations, so they compare only between sites with like neighbours, and to about 0.03 electron. In our tests an imbalance of under 0.2 electron followed the gradient poorly.", "At Nb and Ni, a coarser mesh of k-points may change the gradient by up to a quarter, or by 0.04 × 10²¹ V/m² where it is small."]}, "run_times": {"this_property": ["Our DFT code, r²SCAN single point with electric field gradients, 2 runs (16 atoms): 14 s (360 k-points) and 25 s (792 k-points) on 16 vCPUs (AMD EPYC).", "Our DFT code, r²SCAN single point (16 atoms, 360 k-points): 22 s on 16 vCPUs (AMD EPYC).", "Together these used 16 vCPU-minutes."]}}